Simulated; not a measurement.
{"formula": "AgInS2", "space_group": "Pna2_1", "property": "point defect", "of": {"defect": "interstitial S"}, "method": {"name": "r²SCAN supercell at one k-point, searched from several starting structures in PBEsol, corrected for its size, and set against HSE06's band edges", "program": "VASP 6.6.1, with our DFT code for the band edges and the permittivity, and pydefect 0.10.1 for the correction", "known_error": "This sort of defect wasn't checked systematically, but donors' levels deeper than 0.1 eV were 0.4 eV from measured ones on average, and anion vacancies' 0.6 eV; formation energies were 0.5 eV off for Schottky and Frenkel pairs, nearly all in halides, and a like calculation of neutral oxygen vacancies was 0.8 eV off."}, "notes": ["Charges from +2 to −2 were calculated, in a supercell of 48 atoms whose images lie 9.8 Å apart. There, at one mean-value k-point, away from Γ, VASP relaxed 17 defect structures with PBEsol, and then, with r²SCAN, the best at each charge that the defect held. A relaxation stops, often at its first step in the second functional, once it is predicted to gain under 4 meV more in the first or 8 meV in the second, and that gain is counted. One that runs out of steps may have up to 50 meV left. The size correction (after Kumagai and Oba) uses a static permittivity of 9.1 to 9.7 by axis.", "The remaining notes are on the crystal's structure and ground state.", "r²SCAN puts Cu's and Ag's filled d levels too high, so such a compound's gap is typically 0.6 to 1.1 eV too narrow, and can close."], "caution": "Some of these results are doubtful; see the notes after them.", "values": {"host_band_gap_eV": 1.6, "stable_charges": [1, 0], "transition_levels": [{"charges": "+1/0", "above_valence_band_eV": 0.45, "below_conduction_band_eV": 1.15}], "formation_energy_with_fermi_level_at_valence_band_top_eV": {"+1": 0.84, "0": 1.29, "-1": 3.4, "-2": 4.8}, "formation_energy_with_fermi_level_in_mid_gap_eV": 1.29, "growth_for_these_energies": {"favours_the_defect": "most", "chemical_potentials_from_elements_at_0_K_eV": {"S": 0.0}, "in_equilibrium_with": ["elemental S"]}, "opposite_growth": {"chemical_potentials_from_elements_at_0_K_eV": {"S": -0.68}, "in_equilibrium_with": ["elemental Ag", "solid AgIn₅S₈ from the Materials Project"], "adds_to_formation_energy_eV": 0.68}, "unpaired_electrons": {"+1": 1, "0": 0}, "capture_of_a_carrier": {"charge_before": 1, "captures": "electron", "zero_phonon_line_eV": 1.15, "relaxation_energy_eV": 0.38, "mean_phonon_energy_meV": null, "huang_rhys_factor": null, "classical_barrier_to_nonradiative_capture_eV": null, "emission_peak_if_radiative_eV": 0.78, "emission_width_at_300_K_eV": 0.34}}, "structure": {"cell": {"a": 7.049, "b": 8.297, "c": 6.744}, "sites": [["Ag", "4a", 0.0883, 0.124, 0], ["In", "4a", 0.0771, 0.6258, -0.0046], ["S", "4a", 0.0719, 0.6217, 0.3637], ["S", "4a", 0.0892, 0.1285, 0.3786]], "relaxed_in": "r²SCAN", "starting_structure": "a measured one from the Crystallography Open Database"}, "ground_state": {"method": "r²SCAN", "program": "our DFT code", "energy_above_hull_meV_per_atom": 0, "magnetic_order": "none"}, "notes_on_the_results": {"notes": ["Aligned by the mean electrostatic potential, HSE06's valence-band top lies 0.47 eV below r²SCAN's, and its conduction-band bottom 0.18 eV above r²SCAN's, whose gap is 0.96 eV with the supercell's settings. Unless it is said below, a deep level stays put while those edges move, so its depth changes by that edge's shift.", "No negative state was found to be stable in the gap (though the crossing (0/−2) lies only 0.15 eV inside the conduction band).", "At a charge of 0, it has 1 S at 2.05 Å and 1 In at 2.47 Å, and one S atom has moved 1.0 Å away from it. At a charge of +1, with one unpaired electron and 68% of the atoms' spin on two S and one Ag, it has 1 S at 2.05 Å, and one S atom has moved 0.9 Å away from it.", "At a charge of −2 it or the atoms near it can rearrange, but the best such structure that was found misses being stable by 0.30 eV where it comes nearest: it has 1 Ag at 2.42 Å and 3 In at 2.57 to 2.71 Å, and one S atom has moved 1.3 Å away from it.", "At a charge of +1 the defect can capture an electron from the conduction-band bottom, which frees 1.15 eV. The atoms then rearrange, by 17.0 amu^½ Å in mass-weighted distance, and give 0.38 eV to phonons, so the emission peaks at 0.78 eV. Of that relaxation, 0.09 eV is the correction for the cell's size, mostly for the ions' polarisation beyond it. The motion and its forces are only those within the cell. An atom moves by 1.5 Å or more, so that distance is too long if a like site lies nearer. By the forces that set off that motion, the phonons' mean energy is 28 meV, and so the Huang–Rhys factor is 14. That makes the band 0.24 eV wide at half its height in the cold, and 0.34 eV at 300 K. The two states' parabolas cross 0.40 eV up, which is the classical barrier to capture without light. Any error in HSE06's gap passes into these energies. One pair of parabolas doesn't describe so long a move, so the phonons' energy, the Huang–Rhys factor and the barrier can't be trusted. In our tests in GaN, this method's emission peaks were 0.15 to 0.9 eV too low.", "These numbers aren't settled, and are only for information. With the Fermi level at the valence-band top, the formation energy came out at 0.91 eV at a charge of +2.", "The level (+1/0) lies inside r²SCAN's own valence band, and would leave the gap if it moved with that edge to HSE06's. Each charge's spin was chosen in PBEsol, at a k-point that splits degenerate levels, so a higher one may be the true one. Only its likeliest places were calculated, so a lower one may have been missed. Only the nearest neighbours are listed, so longer bonds may be left out.", "Another form of this crystal is 1 meV per atom lower, so this one may be unstable to a distortion that this supercell can't hold."]}, "run_times": {"this_property": ["Our DFT code, r²SCAN single point (16 atoms, 36 k-points): 14 s on 4 vCPUs (AMD EPYC).", "Our DFT code, HSE06 single point (16 atoms, 54 k-points): 3.7 min on 16 vCPUs (AMD EPYC).", "Our DFT code, r²SCAN single point with band energies (16 atoms, 54 k-points, bands at 4 k-points): 22 s on 4 vCPUs (AMD EPYC).", "Our DFT code, r²SCAN DFPT Γ-point phonons, permittivity and Born charges with their ground state (16 atoms, 72 k-points, 294-point k-mesh for the density and further k-points of its own for the field's response): 3.9 min on 16 vCPUs (AMD EPYC).", "pydefect, finite-size charge corrections, 16 runs: 2 to 3 s each on 4 vCPUs (AMD EPYC), summing to 35 s.", "Its runs, timed or not, include those on the perfect crystal, and any on an element, but not those behind its hull of competing phases."]}}